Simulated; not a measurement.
{"formula": "Y3In3TiS8", "space_group": "R-3m", "property": "orbital make-up of the electronic states", "method": {"name": "r²SCAN+rVV10, with Löwdin's projections of the states", "program": "our DFT code", "known_error": "In our tests on 61 crystals, our DFT code and VASP agreed within 0.05 eV on a centre and 1 point on a share nine times in ten, but another choice of orbitals often changes a share by 10 to 60% of itself, and typically moves a centre by 0.1 eV, or by 0.3 for an early metal's d and 0.7 for a metal's p."}, "notes": ["Our DFT code projects the states on free atoms' orbitals, made orthogonal by Löwdin's method, and our own script averages over energy, so counts and shares are approximate.", "A shell's centre is the mean energy of the middle 80% of its filled states, over all its element's atoms, and its marks are the means around their 10% and 90% points. Its count includes its share of the bonds, so a formally empty shell has one too.", "Energies are from the Fermi level, and states are counted down to −17 eV. A shell may have gaps between its marks, so its centre is a mean and needn't be a level. Weight in a distant band can pull a mark far out, and the centre too.", "Densities of states are of both spins, and are converged to about 5%, except beside narrow peaks and in dips. Those at the Fermi level are averaged over about 0.1 eV, so beside a steep edge they take in its tail.", "The rest of the states lies in shells that aren't named, such as most elements' outer s, or in no orbital, as between the atoms. Most metals' empty p shells aren't projected on, so their neighbours' counts and shares take in part of that weight.", "The d shell of Y is wide enough to take in part of the neighbours' states, so its weight in the filled states and at the Fermi level can be too high.", "These states are calculated without spin–orbit coupling, which would split In 5p."], "caution": "The crystal's structure or ground state is in some doubt; see the notes after the results.", "structure": {"cell": {"a": 7.699, "c": 22.014}, "sites": [["Y", "9d", 0.5, 0, 0.5], ["In", "9e", 0.5, 0, 0], ["Ti", "3b", 0, 0, 0.5], ["S", "6c", 0, 0, 0.2359], ["S", "18h", 0.1523, 0.8477, 0.5656]], "relaxed_in": "r²SCAN+rVV10", "starting_structure": "a calculated one from the Alexandria database"}, "values": {"filled_shells": {"Y 4d": {"electrons_per_atom": 1.8, "centre_eV": null, "lower_mark_eV": null, "upper_mark_eV": -1.9}, "In 5s": {"electrons_per_atom": 1.8, "centre_eV": -3.5, "lower_mark_eV": -6.2, "upper_mark_eV": -1.0}, "In 5p": {"electrons_per_atom": 1.0, "centre_eV": null, "lower_mark_eV": null, "upper_mark_eV": -2.9}, "Ti 3d": {"electrons_per_atom": 2.5, "centre_eV": -3.57, "lower_mark_eV": null, "upper_mark_eV": -1.4}, "S 3p": {"electrons_per_atom": 4.7, "centre_eV": -3.55, "lower_mark_eV": -5.2, "upper_mark_eV": -2.1}}, "states_at_the_fermi_level_per_eV_per_atom": 0.02, "mean_states_per_eV_per_atom_in_ranges_from_the_fermi_level": {"−1.5 to 0 eV": 0.2, "−0.3 to 0 eV": 0.017, "0 to 0.3 eV": 0.14, "0 to 1.5 eV": 0.34}, "shares_at_the_fermi_level_percent": {"Ti 3d": 47, "S 3p": 20, "Y 4d": 16, "In 5s": 9, "In 5p": 4, "the rest": 4}, "states_at_the_fermi_level_per_eV_per_atom_of_its_element": {"Y 4d": 0.016, "In 5s": 0.009, "In 5p": 0.004, "Ti 3d": 0.14, "S 3p": 0.007}}, "ground_state": {"method": "r²SCAN+rVV10", "program": "our DFT code", "energy_above_hull_meV_per_atom": 99, "magnetic_order": "none"}, "notes_on_the_results": {"notes": ["Part of Y 4d lies far down, among the s bands, which pull its lower mark down to −13.1 eV, and can pull its centre too, which comes out at −4.77 eV, so neither is given as a value.", "Part of In 5p lies far down, among the s bands, which pull its lower mark down to −13.4 eV, and can pull its centre too, which comes out at −5.92 eV, so neither is given as a value.", "Part of Ti 3d lies far down, among the s bands, which pull its lower mark down to −7.8 eV, so that isn't given as a value.", "Within 1.5 eV of the Fermi level the density of states, per eV and atom and averaged over about 0.1 eV, is highest (0.85) at +0.50 eV. It stays above half of that from +0.28 to +0.78 eV. Unaveraged, it is under 0.002, as in a gap or a very light band, from about +0.88 to +1.27 eV.", "The remaining notes are on the crystal's structure and ground state.", "The ground state's bands, in r²SCAN+rVV10, touch or overlap only slightly, and that functional can close a real gap."]}, "run_times": {"this_property": ["Our DFT code, r²SCAN+rVV10 single point with density of states (15 atoms, 5×5×5 k-mesh, 11×11×11 k-mesh for the density of states): 35 s on 16 vCPUs (AMD EPYC)."]}}